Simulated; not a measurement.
{"formula": "SrCoN3", "space_group": "C2/m", "property": "band gap and magnetic moments under pressure", "method": {"name": "r²SCAN, from cells of slightly less and more volume with the shape and atoms relaxed, at 0 K", "program": "dft", "known_error": "In our tests of r²SCAN on nine mostly stiff crystals without moments, the gap's dE/d ln V was on average 1.0 eV from the measured one and its dE/dP 7 meV per GPa, though a soft crystal's error per GPa can be many times that, and those tests say nothing of a magnet's slopes."}, "notes": ["The remaining notes are on the crystal's structure and ground state.", "r²SCAN can choose the wrong magnetic order, or give one to a crystal that really has none."], "caution": "The crystal's structure or ground state is in some doubt; see the notes after the results.", "values": {"gap_slope_with_pressure_meV_per_GPa": -28.0, "gap_slope_with_log_volume_eV": 1.36, "least_direct_gap_slope_with_log_volume_eV": 1.49, "log_moment_slope_with_log_volume": 1.1, "hydrostatic_bulk_modulus_GPa": 48.5}, "structure": {"cell": {"a": 11.33, "b": 4.002, "c": 7.525, "beta": 103.29}, "sites": [["Sr", "4i", 0.1776, 0, 0.2886], ["Co", "4i", 0.4613, 0, 0.3533], ["N", "4i", 0.3534, 0, 0.971], ["N", "4i", 0.3786, 0, 0.5331], ["N", "4i", 0.3968, 0, 0.127]], "relaxed_in": "r²SCAN", "starting_structure": "a calculated one from the Alexandria database"}, "ground_state": {"method": "r²SCAN", "program": "dft", "energy_above_hull_meV_per_atom": 0, "band_gap_eV": 0.52, "magnetic_order": "antiferromagnetic"}, "notes_on_the_results": {"notes": ["With 2% less and more volume (steps of 0.02 in ln V), and the shape and atoms relaxed, in the same magnetic order, the pressure changes by +1.02 and −0.92 GPa, which is a bulk modulus of 48.5 GPa. Each 1% of volume changes a by 0.29%, b by 0.62% and c by 0.12%, and the angles too.", "The r²SCAN gap changes by −27 meV when squeezed and by +27 meV when stretched, so dE/d ln V is 1.36 eV and dE/dP is −28.0 meV per GPa.", "The least direct gap changes by −30 meV when squeezed and by +29 meV when stretched, so its dE/d ln V is 1.49 eV and its dE/dP is −30.8 meV per GPa.", "The integral of the spin density's size, which is 0.34 μB per atom, changes by −2.29% when squeezed and by +2.10% when stretched, so d ln m/d ln V is 1.10.", "The remaining notes are on the crystal's structure and ground state.", "Without a U, the gap in r²SCAN of a compound with moments on an open d shell can be several times too narrow."]}, "run_times": {"this_property": ["r²SCAN relaxation in a fixed cell, 11 runs (20 atoms, 140 k-points, spin-polarised): from 34 s (2 steps) to 78 s (6 steps) on 16 vCPUs (AMD EPYC), summing to 10 min.", "r²SCAN single point with band energies, 3 runs (20 atoms, 140 k-points, bands at 75 k-points, spin-polarised): 28 to 64 s each on 16 vCPUs (AMD EPYC), summing to 2.1 min.", "Together these used 3.2 vCPU-hours."]}}